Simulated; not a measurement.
{"formula": "Ca2Ir3PdSi4", "space_group": "P-4m2", "property": "relaxed structure and formation energy", "method": {"name": "r²SCAN", "program": "dft", "known_error": "On alloys and other crystals with few anions or none in our tests, it missed measured formation enthalpies by 0.05 eV per atom and volumes by 1.5% on average. Its competing phases and elements may have used any of our builds. Put on one zero, their energies agreed within 0.13 meV per atom in nine of ten, but about one magnetic run in fifty ended in another state."}, "notes": ["A learned potential took the relaxation's first steps, and DFT finished it. No distortion of lower symmetry was looked for, except any that an order of spins or orbitals brings, so the crystal may be unstable against one.", "The values with spin–orbit coupling rest on a further run, with no atom moved. All the others leave it out.", "The hull is built from a list of measured and predicted phases of these elements, in the same method. Most of those were relaxed by a learned potential and then loosely by DFT, which in a few left the potential's cell as it was.", "In our tests the cohesive energies of 22 transition metals missed by 0.4 eV per atom on average, and a compound carries its elements' errors in proportion.", "The states at the Fermi level are averaged over about 0.1 eV.", "A label such as Ir1 counts that element's sites, in the structure's order.", "Our list of phases has no other structure of this formula, so none was compared."], "values": {"formation_energy_eV_per_atom": -0.907, "energy_above_hull_meV_per_atom": 63, "cohesive_energy_eV_per_atom": 5.74, "band_gap_eV": 0.0, "states_at_fermi_level_per_eV_per_atom": 0.55, "unenhanced_sommerfeld_coefficient_mJ_per_K2_per_mol_of_atoms": 1.31, "density_g_per_cm3": 8.62, "volume_Å3_per_atom": 16.86, "magnetic_order": "none", "formation_energy_with_spin_orbit_eV_per_atom": -0.9, "band_gap_with_spin_orbit_eV": 0.0, "states_at_fermi_level_with_spin_orbit_per_eV_per_atom": 0.54, "dimensions_of_bonding": 3, "is_polar": false, "nearest_neighbours_Å": {"Ir–Si": 2.39, "Pd–Si": 2.44, "Ca–Ir": 3.13}, "neighbours": {"Ca": "6 Ir (4 at 3.13 and 2 at 3.27 Å), 8 Si (4 at 3.16 and 4 at 3.19 Å) and 2 Pd at 3.27 Å", "Ir1": "4 Si at 2.44 Å, 4 Pd at 2.91 Å and 4 Ca at 3.27 Å", "Ir2": "5 Si (1 at 2.39 and 4 at 2.42 Å) and 4 Ca at 3.13 Å", "Pd": "4 Si at 2.44 Å, 4 Ir at 2.91 Å and 4 Ca at 3.27 Å", "Si1 and Si2": "4 Ir at 2.42 Å, 4 Si at 2.91 Å and 4 Ca at 3.19 Å", "Si3": "3 Ir (1 at 2.39 and 2 at 2.44 Å), 2 Pd at 2.44 Å and 4 Ca at 3.16 Å"}, "shortest_distances_of_other_pairs_Å": {"Ir–Ir": 3.87}, "lowest_mixture_of_other_formulas": [{"formula": "CaIr2Si2", "space_group": "I4/mmm", "share_of_atoms": 0.75, "formation_energy_eV_per_atom": -1.022, "structure_is_by_analogy": true}, {"formula": "CaPd2Si2", "space_group": "I4/mmm", "share_of_atoms": 0.25, "formation_energy_eV_per_atom": -0.815, "structure_is_from": "the Materials Project"}], "energy_above_that_mixture_meV_per_atom": 63}, "structure": {"cell": {"a": 4.117, "c": 9.951}, "sites": [["Ca", "2g", 0, 0.5, 0.2552], ["Ir", "1a", 0, 0, 0], ["Ir", "2g", 0, 0.5, 0.6281], ["Pd", "1b", 0.5, 0.5, 0], ["Si", "1c", 0.5, 0.5, 0.5], ["Si", "1d", 0, 0, 0.5], ["Si", "2g", 0, 0.5, 0.8683]], "relaxed_in": "r²SCAN", "before_relaxation": {"source": "a calculated one from the Alexandria database", "space_group": "P-4m2", "cell": {"a": 4.142, "c": 10.032}, "sites": [["Ca", "2g", 0, 0.5, 0.2551], ["Ir", "1a", 0, 0, 0], ["Ir", "2g", 0, 0.5, 0.6269], ["Pd", "1b", 0.5, 0.5, 0], ["Si", "1c", 0.5, 0.5, 0.5], ["Si", "1d", 0, 0, 0.5], ["Si", "2g", 0, 0.5, 0.8673]]}}, "notes_on_the_results": {"notes": ["The formation energy is relative to fcc Ca, fcc Ir, fcc Pd (ferromagnetic in r²SCAN, unlike the real metal; the moments lower that metal by about 10 meV per Pd atom) and diamond Si.", "No lower state came from starting with parallel or opposed spins."]}, "run_times": {"relaxation_and_ground_state": ["The learned potential PET-MAD, first guess at the structure, which DFT may not use (10 atoms): 22 s on 4 vCPUs (Intel Xeon).", "r²SCAN single point, 11 runs: from 10 s (10 atoms, 196 k-points, light settings) to 40 s (20 atoms, 98 k-points, spin-polarised, light settings) on 4 vCPUs (AMD EPYC), summing to 4.0 min.", "r²SCAN single point (20 atoms, 108 k-points, spin-polarised, light settings): 28 s on 16 vCPUs (AMD EPYC).", "r²SCAN relaxation (10 atoms, 256 k-points, 5 steps): 11 s on 16 vCPUs (AMD EPYC).", "r²SCAN single point with band energies (10 atoms, 256 k-points, bands at 144 k-points): 15 s on 16 vCPUs (AMD EPYC).", "r²SCAN single point with density of states (10 atoms, 147 k-points, 1,176-point k-mesh for the density of states): 21 s on 4 vCPUs (AMD EPYC).", "r²SCAN+SOC single point with density of states (10 atoms, 147 k-points, 1,176-point k-mesh for the density of states): 29 s on 16 vCPUs (AMD EPYC).", "Together these used 41 vCPU-minutes."]}}